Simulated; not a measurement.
{"formula": "Pd7AuGe2", "space_group": "I4/mmm", "property": "optical response and colour of a metal", "method": {"name": "r²SCAN", "program": "dft", "known_error": "In our tests on 21 metals, its reflectance near 633 nm missed the measured one by 4 percentage points in the median, but by 19 to 28 in copper, TiN and AuAl₂, and in an earlier test by 38 in VN."}, "notes": ["The spectrum is that of independent particles, without local fields or spin–orbit coupling. The free electrons' damping isn't calculated, but taken as 0.1 eV. The transitions between bands are smeared by 0.1 eV, and their lifetimes, which would smooth peaks and dips, are left out.", "A reflectance is a flat surface's at normal incidence, and the colour is that of its mirror reflection in daylight. They and ε are means over polarisations. The film is free-standing and has that mean ε, and the sunlight is AM1.5G. The sphere is far smaller than the wavelength, and a value for a range is a mean over photon energy.", "The lowest plasmon is taken as the first energy at which ε₁ rises through zero with an ε₂ under 2, or under 5 if that zero is sharp."], "structure": {"cell": {"a": 4.024, "c": 19.797}, "sites": [["Pd", "2a", 0, 0, 0], ["Pd", "4d", 0, 0.5, 0.25], ["Pd", "8g", 0, 0.5, 0.1015], ["Au", "2b", 0, 0, 0.5], ["Ge", "4e", 0, 0, 0.1732]], "relaxed_in": "r²SCAN", "starting_structure": "a calculated one from the Alexandria database"}, "values": {"unscreened_plasma_energy_of_free_electrons_eV": 5.03, "least_unscreened_plasma_energy_over_polarisations_eV": 4.65, "polarisation_of_plasmon_and_onset": "across c", "lowest_plasmon_eV": null, "interband_onset_eV": null, "reflectance_percent": {"450 nm": 50, "550 nm": 52, "633 nm": 58, "650 nm": 60}, "permittivity_at_633_nm": {"ε1": -6.0, "ε2": 14}, "interband_ε2": {"0.5 eV": 50, "0.75 eV": 47, "1 eV": 36, "1.25 eV": 31, "1.5 eV": 22, "2 eV": 14, "3 eV": 12, "5 eV": 5.1}, "plasmonic_quality_−ε1/ε2_at_633_nm": 0.42, "colour_CIELAB": {"L*": 78, "a*": 3, "b*": 3, "C*": 4}, "sunlight_absorbed_by_an_opaque_piece_percent": 37, "daylight_through_a_10_nm_film_percent": 31, "width_of_hyperbolic_range_eV": 0.0, "absorption_of_a_small_sphere_in_water_um2_per_um3": {"400 to 700 nm": 19, "700 to 1350 nm": 4.9}, "mean_interband_ε2_from_800_to_2500_nm": 36}, "ground_state": {"method": "r²SCAN", "program": "dft", "energy_above_hull_meV_per_atom": 26, "magnetic_order": "none"}, "notes_on_the_results": {"notes": ["The free electrons' plasma energy is 5.03 eV (5.2 across c and 4.7 along c). The plasmon is given for light polarised across c, where the crystal conducts best. That polarisation's ε₁ first rises through zero at 6.72 eV, but with an ε₂ of 2.9 that is too damped to count as a plasmon. With such a loss a zero counts only if its width is under a fifth of its energy, and this one's width is 2.47 eV. That polarisation has no plasmon up to 24 eV.", "For light polarised across c, the ε₂ of the transitions between bands is already over 1 at 0.3 eV, the lowest energy that is looked at, so no onset is given.", "At 633 nm, depending on the polarisation, it reflects 60% across c and 55% along c, a contrast of 5 points.", "The absorption of a small sphere of it in water has no strong, clear peak between 0.5 and 5 eV, but rises to 93 μm² per μm³ by 5 eV. The sphere's plasmon needs ε₁ near −3.5 and a small ε₂.", "From 6.73 eV to 7.02 eV, ε₁ is negative for one polarisation and positive for another. But to count as hyperbolic it has to be larger in size than ε₂ in both, and no such range is 0.05 eV wide. Within that stretch it comes nearest at 6.91 eV, where ε is 0.39 + 2.9i across c and −0.41 + 3.1i along c."]}, "run_times": {"this_property": ["r²SCAN single point with independent-particle optics (10 atoms, 512 k-points, 172 bands, k·p interpolation between the k-points): 98 s on 4 vCPUs (AMD EPYC)."]}}